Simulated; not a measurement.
{"formula": "Y2GeCl8", "space_group": "C2/m", "property": "effective masses", "method": {"name": "r²SCAN+rVV10 without spin–orbit coupling or phonons, as the bare bands' conductivity masses, averaged over each edge's carriers at 300 K", "program": "The DFT code and BoltzTraP2 26.3.1", "known_error": "We have no test on bands as narrow as its holes', whose masses depend strongly on the functional, and whose real carriers often hop as small polarons, while in our tests the electrons' masses of 12 semiconductors were 8% off HSE06's."}, "notes": ["A carrier's mass is the harmonic mean over directions.", "The distance to the next band is the least at one k-point, among the states within 0.1 eV of the edge.", "Coordinates of k are in the reciprocal axes of the conventional cell.", "The remaining notes are on the crystal's structure and ground state.", "The gap of a halide in r²SCAN+rVV10 is typically 25 to 35% too narrow, by our tests."], "structure": {"cell": {"a": 20.082, "b": 3.813, "c": 7.152, "beta": 93.08}, "sites": [["Y", "4i", 0.3414, 0, 0.6695], ["Ge", "2a", 0, 0, 0], ["Cl", "4i", 0.111, 0, 0.5399], ["Cl", "4i", 0.1341, 0, 0.0448], ["Cl", "4i", 0.2596, 0, 0.3148], ["Cl", "4i", 0.4832, 0, 0.747]], "relaxed_in": "r²SCAN+rVV10", "starting_structure": "a calculated one from the Alexandria database"}, "values": {"electron_mass_mₑ": 1.2, "electron_masses_by_direction_mₑ": {"along b": 0.75, "at 3° from the normal to the ab plane": 1.6, "at 3° from a": 1.9}, "electron_mass_within_layers_mₑ": 1.1, "electron_density_of_states_mass_mₑ": 1.2, "effective_density_of_conduction_states_at_300_K_per_cm3": 3.4e+19, "conduction_bottom_at": "Γ", "distance_to_the_next_conduction_band_eV": 0.15, "hole_mass_mₑ": 3.1, "hole_masses_by_direction_mₑ": {"at 30° from the normal to the ab plane": 2.3, "along b": 2.3, "at 10° from [10−1]": 8.8}, "hole_mass_within_layers_mₑ": 2.5, "hole_density_of_states_mass_mₑ": 4.8, "effective_density_of_valence_states_at_300_K_per_cm3": 2.6e+20, "valence_top_at": "near k = (0.94, 0.24, −0.49)", "distance_to_the_next_valence_band_eV": 1.02}, "ground_state": {"method": "r²SCAN+rVV10", "program": "dft", "energy_above_hull_meV_per_atom": 47, "magnetic_order": "none"}, "run_times": {"this_property": ["r²SCAN+rVV10 single point with band energies, 5 runs (11 atoms, 36 k-points): from 6 s (bands at 64 k-points) to 18 s (bands at 320 k-points) on 16 vCPUs (Intel Xeon), summing to 61 s.", "r²SCAN+rVV10 single point with band energies (11 atoms, 36 k-points, bands at 1 k-point): 10 s on 4 vCPUs (Intel Xeon).", "BoltzTraP2, band interpolation and Boltzmann transport (11 atoms, 4 bands, 565 irreducible k-points): 5 s on 4 vCPUs (AMD EPYC).", "Together these used 17 vCPU-minutes."]}}